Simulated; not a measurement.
{"formula": "CaLaPd", "space_group": "I4mm", "property": "core-level shift in X-ray photoemission", "of": {"line": "La 3d", "reference": "fcc lanthanum, in space group 225"}, "method": {"name": "r²SCAN without spin–orbit coupling, with a core electron lifted to the Fermi level on one atom in a supercell of 27 atoms, and the valence electrons relaxed (ΔSCF). Our own script subtracts the reference crystal's result", "program": "VASP 6.6.1", "known_error": "We have set no line of La against a measurement, and it may miss by more than other elements' did. In our tests on 43 lines of metals it missed the measured shifts by 0.3 eV on average, and Pd's and Pt's in intermetallics were about 0.6 too high."}, "notes": ["A real line of La is often split, since a hole can change the filling of the f shell or couple to it, and this gives only one energy for it. The shell needn't screen the hole here as it does in the reference, which can itself shift the line by 1 eV or more. In our tests, a second code's shift was 0.7 eV lower than VASP's for La in LaN, and 1.2 for Ce in CeO₂.", "A positive shift is a higher binding energy than the reference's. The initial-state part is from the level's depth in the ground state, and the screening part is positive where the hole is screened less well than in the reference. Satellites, vibrations and surfaces are left out.", "The level's depth is from the crystal's own cell, and the screening part from two runs of the supercell with the same settings, with the hole and without. There the hole's atom is a species of its own, and the others may have softer PAW files.", "The reference was calculated at its structure as relaxed in r²SCAN."], "values": {"binding_energy_shift_eV": 0.09, "initial_state_part_eV": 0.25, "screening_part_eV": -0.16, "counted_from": "the Fermi level", "reference_counted_from": "the Fermi level"}, "structure": {"cell": {"a": 3.641, "c": 13.495}, "sites": [["Ca", "2a", 0, 0, 0], ["La", "2a", 0, 0, 0.2552], ["Pd", "2a", 0, 0, 0.6346]], "relaxed_in": "r²SCAN", "starting_structure": "a calculated one from the Alexandria database"}, "ground_state": {"method": "r²SCAN", "program": "our DFT code", "energy_above_hull_meV_per_atom": 89, "magnetic_order": "none"}, "notes_on_the_results": {"notes": ["Only the shift is given, since we have no measured line of the reference to set a scale."]}, "run_times": {"this_property": ["VASP, r²SCAN ground state with its core levels, 2 runs: 25 s (1 atom, 18×18×18 k-mesh) and 63 s (3 atoms, 2,352 k-points) on 16 vCPUs (AMD EPYC).", "VASP, r²SCAN ΔSCF core-level binding energy from a ground state and a core-hole run, 2 runs (27 atoms, 3×3×3 k-mesh): 32 to 67 min each on 16 vCPUs (AMD EPYC).", "Together these used 27 vCPU-hours.", "Its runs, timed or not, include those on its reference."]}}